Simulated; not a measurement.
{"formula": "Sr8P2N3", "space_group": "C2/m", "property": "orbital make-up of the electronic states", "method": {"name": "r²SCAN+rVV10, with Löwdin's projections of the states", "program": "our DFT code", "known_error": "In our tests on 61 crystals, our DFT code and VASP agreed within 0.05 eV on a centre and 1 point on a share nine times in ten, but another choice of orbitals often changes a share by 10 to 60% of itself, and typically moves a centre by 0.1 eV, or by 0.3 for an early metal's d and 0.7 for a metal's p."}, "notes": ["Our DFT code projects the states on free atoms' orbitals, made orthogonal by Löwdin's method, and our own script averages over energy, so counts and shares are approximate.", "A shell's centre is the mean energy of the middle 80% of its filled states, over all its element's atoms, and its marks are the means around their 10% and 90% points. Its count includes its share of the bonds, so a formally empty shell has one too.", "What a shell has below the lowest energy that is counted, as in the 2s bands of N, O and F, is left out, so its count can be short.", "Energies are from the Fermi level, and states are counted down to −12 eV. A shell may have gaps between its marks, so its centre is a mean and needn't be a level. Weight in a distant band can pull a mark far out, and the centre too.", "Densities of states are of both spins, and are converged to about 5%, except beside narrow peaks and in dips. Those at the Fermi level are averaged over about 0.1 eV, so beside a steep edge they take in its tail.", "The rest of the states lies in shells that aren't named, such as most elements' outer s, or in no orbital, as between the atoms. Most metals' empty p shells aren't projected on, so their neighbours' counts and shares take in part of that weight.", "The empty d shell of Sr is projected on for the shares, and not for the counts.", "The d shell of Sr is wide enough to take in part of the neighbours' states, so its weight at the Fermi level can be too high.", "The remaining notes are on the crystal's structure and ground state.", "r²SCAN+rVV10 can give a metal moments that are too large, or that the real one lacks, and can choose the wrong order."], "caution": "The crystal's structure or ground state is in some doubt; see the notes after the results.", "structure": {"cell": {"a": 14.854, "b": 7.752, "c": 6.714, "beta": 108.77}, "sites": [["Sr", "4i", 0.096, 0, 0.4038], ["Sr", "4i", 0.3943, 0, 0.557], ["Sr", "8j", 0.1058, 0.2297, 0.8983], ["P", "4i", 0.2616, 0, 0.8208], ["N", "2a", 0, 0, 0], ["N", "4h", 0, 0.2562, 0.5]], "relaxed_in": "r²SCAN+rVV10", "starting_structure": "a calculated one from the Alexandria database"}, "values": {"filled_shells": {"P 3p": {"electrons_per_atom": 4.9, "centre_eV": -1.98, "lower_mark_eV": -2.8, "upper_mark_eV": -1.4}, "N 2p": {"electrons_per_atom": 4.8, "centre_eV": -1.85, "lower_mark_eV": -2.6, "upper_mark_eV": -1.5}}, "states_at_the_fermi_level_per_eV_per_atom": 0.1, "mean_states_per_eV_per_atom_in_ranges_from_the_fermi_level": {"−1.5 to 0 eV": 0.24, "−0.3 to 0 eV": 0.16, "0 to 0.3 eV": 0.073, "0 to 1.5 eV": 0.36}, "shares_at_the_fermi_level_percent": {"Sr 4d": 49, "P 3p": 17, "N 2p": 6, "the rest": 29}, "states_at_the_fermi_level_per_eV_per_atom_of_its_element": {"Sr 4d": 0.08, "P 3p": 0.11, "N 2p": 0.024}}, "ground_state": {"method": "r²SCAN+rVV10", "program": "our DFT code", "energy_above_hull_meV_per_atom": 98, "magnetic_order": "ferromagnetic", "kind_of_order_is_decided_in_this_method": false}, "notes_on_the_results": {"notes": ["Within 1.5 eV of the Fermi level the density of states, per eV and atom and averaged over about 0.1 eV, is highest (2.08) at the lower end of that range. Unaveraged, it is under 0.002, as in a gap or a very light band, from about −1.17 to −0.97 eV.", "The remaining notes are on the crystal's structure and ground state.", "The magnetic order is undecided, since no order with opposed spins was tried."]}, "run_times": {"this_property": ["Our DFT code, r²SCAN+rVV10 single point with density of states, 2 runs (13 atoms, 6×6×6 k-mesh, 1,100-point k-mesh for the density of states, spin-polarised): 3.7 to 4.6 min each on 16 vCPUs (Intel Xeon).", "Of these, the runs added for the analysis of the shells (methods run: r²SCAN+rVV10) used 73 vCPU-minutes.", "Of these, the runs added for the analysis of the Fermi level (methods run: r²SCAN+rVV10) used 59 vCPU-minutes.", "A calculation may also rest on runs that weren't added for it."]}}